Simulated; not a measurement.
{"formula": "Ga2Sn", "space_group": "Fd-3m", "property": "electric field gradients and quadrupole couplings", "method": {"name": "r²SCAN", "program": "our DFT code", "known_error": "In our tests on 74 crystals, 83 quadrupole couplings of various elements lay typically 10% from the measured ones, and within 25% four times in five, though small ones can be far off."}, "notes": ["The gradients are for atoms at rest. Vzz is the tensor's principal value of largest size. A coupling is the size of eQVzz/h, for the isotope's tabulated quadrupole moment Q (Stone, IAEA, INDC(NDS)-0833, 2021).", "Spin–orbit coupling is left out, which can move the gradients at and beside Sn. In our tests it moved some heavy elements' by next to nothing, and Bi's in Bi₂Se₃ by over half.", "The remaining notes are on the crystal's structure and ground state.", "r²SCAN puts grey tin, the reference for Sn, about 0.1 eV per atom too far below white tin, the metal (against the real difference in Mehl et al., arXiv:2010.07168). So a metal's formation energy can be about 0.1 eV too high for each Sn atom, as our fit to measured intermetallics also finds, with a wide scatter. That changes its energy above the hull only where elemental Sn is a competing phase."], "values": {"sites": {"Ga": {"Vzz_1e21_V_per_m2": -2.24, "asymmetry": 0.0, "Vzz_axis": "along ⟨111⟩", "isotope": "69Ga", "quadrupole_coupling_size_MHz": 9.28, "highest_NQR_line_MHz": 4.64}, "Sn": {"Vzz_1e21_V_per_m2": 0.0}}}, "structure": {"origin_choice": 2, "cell": {"a": 7.974}, "sites": [["Ga", "16c", 0, 0, 0], ["Sn", "8b", 0.375, 0.375, 0.375]], "relaxed_in": "r²SCAN", "starting_structure": "a calculated one from the Open Quantum Materials Database"}, "ground_state": {"method": "r²SCAN", "program": "our DFT code", "energy_above_hull_meV_per_atom": 216, "magnetic_order": "none"}, "repeats": [{"of": "a calculation of field gradients", "report": ["Electric field gradients at Ga, by VASP in r²SCAN, for the crystal at rest. Vzz is the tensor's principal value of largest size, in 10²¹ V/m², and η its asymmetry. C_Q is the size of eQVzz/h, for ⁶⁹Ga, which has spin 3/2 and Q = +171 mb. Every atom is held where it was in our DFT code's calculation of the field gradients.", "Ga: Vzz = −2.27 along ⟨111⟩ and η = 0, so ⁶⁹Ga has C_Q = 9.37 MHz and its NQR line at 4.69 MHz.", "Among this site's atoms, Vzz lies along 4 different directions.", "Vzz at other sites: Sn 0 by symmetry.", "Spin–orbit coupling is left out, which can move the gradients at and beside Sn.", "In our tests in r²SCAN, gradients of over 10²¹ V/m² differed between the two codes by 2.5% in the median, and by 14% or more at one site in ten.", "The number of sites follows from the structure, which the repeat holds, so it isn't checked."]}], "notes_on_the_results": {"notes": ["Among the atoms of Ga, Vzz lies along 4 different directions.", "By Löwdin's projections, Ga's p orbital along the axis of Vzz holds 0.62 electrons, and the two across it 0.61 each on average. These counts move charge from anions to cations, so they compare only between sites with like neighbours, and to about 0.03 electron. In our tests an imbalance of under 0.2 electron followed the gradient poorly."]}, "run_times": {"this_property": ["Our DFT code, r²SCAN single point with electric field gradients, 2 runs (6 atoms): 13 s (11×11×11 k-mesh) and 19 s (15×15×15 k-mesh) on 4 vCPUs (Intel Xeon).", "Our DFT code, r²SCAN single point (6 atoms, 9×9×9 k-mesh): 11 s on 4 vCPUs (Intel Xeon).", "Together these used 2.9 vCPU-minutes."]}}